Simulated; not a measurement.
{"formula": "VRh3", "space_group": "Pm-3m", "property": "surface energy and work function", "of": {"face": "(1 1 0)", "terminations": ["VRh, with 2 Rh at 1.33 Å beneath it as cut", "2 Rh, with VRh at 1.33 Å beneath it as cut"]}, "method": {"name": "r²SCAN on a slab", "program": "dft", "known_error": "In our r²SCAN tests, work functions were 0.2 eV too low on average and up to 0.7 (37 faces of 16 crystals), and five elements' mean surface energies within 21% of measurement; compounds' are untested."}, "notes": ["The surface stress is rough: in our test on one face of a metal, it went from 0.8 to 1.9 N/m with the mesh and the thickness.", "The cut breaks 29.8 Rh–Rh (2.67 Å) and 29.8 V–Rh (2.67 Å) bonds per nm², for the two new faces together.", "The slab's two sides differ, so its energy and stress are their means, and any pair of numbers is in the order of the terminations.", "The slab is bare and stoichiometric. A learned potential (PET-OMat) chose its cut and starting positions, from which r²SCAN relaxed it, with its middle held. A reconstruction may have been missed, and no other thickness was tried.", "The remaining notes are on the crystal's structure and ground state.", "A real form can lie above another if it is made at high pressure or temperature. DFT can also misrank two forms, as r²SCAN puts rutile above anatase, and hcp Co above bcc."], "caution": "The crystal's structure or ground state is in some doubt; see the notes after the results.", "structure": {"cell": {"a": 3.774}, "sites": [["V", "1a", 0, 0, 0], ["Rh", "3c", 0, 0.5, 0.5]], "relaxed_in": "r²SCAN", "starting_structure": "a measured one from the Crystallography Open Database", "slab": {"atoms": 24, "thickness_A": 16.0, "surface_cell": {"a": 3.77, "b": 5.34, "gamma": 90.0}}}, "values": {"mean_surface_energy_J_per_m2": 2.75, "work_function_eV": [4.22, 4.25], "mean_tensile_surface_stress_averaged_over_directions_N_per_m": 2.0, "outer_atoms_move_out_from_slab_middle_A": [{"V": -0.26, "Rh": -0.09}, {"Rh": -0.1}]}, "ground_state": {"method": "r²SCAN", "program": "dft", "energy_above_hull_meV_per_atom": 9, "magnetic_order": "none"}, "notes_on_the_results": {"notes": ["Another cut of this face gives 2.82 J/m².", "The remaining notes are on the crystal's structure and ground state.", "The crystal lies 9 meV per atom above another structure of this formula, one from the Materials Project in space group P6_3/mmc."]}, "run_times": {"this_property": ["The learned potential PET-OMat, first guess at the structure, which DFT may not use (4 atoms): 8 s on 4 vCPUs (Intel Xeon).", "The learned potential PET-OMat, screening and relaxations of candidate slabs, 3 runs (at most 112 atoms): from 23 s (1 face) to 84 s (8 faces) on 16 vCPUs, summing to 2.3 min.", "r²SCAN relaxation in a fixed cell, 4 runs (cell with vacuum): from 92 s (28 atoms, 49 k-points, 4 steps) to 3.7 min (48 atoms, 35 k-points, 5 steps) on 16 vCPUs (AMD EPYC), summing to 9.4 min.", "r²SCAN single point, 3 runs (cell with vacuum): from 15 s (28 atoms, 121 k-points) to 2.7 min (48 atoms, 88 k-points) on 16 vCPUs (AMD EPYC), summing to 3.6 min.", "r²SCAN single point, 5 runs: from 18 s (4 atoms, 4,050 k-points) to 92 s (8 atoms, 2,200 k-points) on 4 vCPUs (AMD EPYC), summing to 4.2 min.", "Together these used 4.4 vCPU-hours.", "These runs were for 4 cuts of its faces together."]}}